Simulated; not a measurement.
{"formula": "Mg5Zr7", "space_group": "Cm", "property": "plasma frequency and Fermi velocity", "method": {"name": "r²SCAN", "program": "The DFT code and BoltzTraP2 26.3.1", "known_error": "In our tests on 28 metals, its plasma frequencies missed the measured ones by 13% in the median and were mostly too high, most of all in the magnets Fe and FeSn, at 1.7 and 2.6 times the measured."}, "notes": ["BoltzTraP2 interpolated the bands from 4591 irreducible k-points. The sums over the Fermi surface are at 300 K, without spin–orbit coupling. The plasma frequency is Drude's, unscreened. All electrons are taken to have one mean free path λ, which isn't calculated. Correlations that make electrons heavier are left out."], "values": {"plasma_frequency_eV": 1.56, "rms_fermi_velocity_1e5_m_per_s": 1.81, "resistivity_times_mean_free_path_1e-16_ohm_m2": 40.2, "lowest_plasma_frequency_eV": 1.37, "highest_plasma_frequency_eV": 1.65, "resistivity_times_mean_free_path_along_best_axis_1e-16_ohm_m2": 36.6, "resistivity_times_mean_free_path_along_worst_axis_1e-16_ohm_m2": 49.2}, "structure": {"cell": {"a": 16.754, "b": 3.15, "c": 11.099, "beta": 110.41}, "sites": [["Mg", "2a", 0, 0, 0], ["Mg", "2a", 0.0533, 0, 0.755], ["Mg", "2a", 0.1619, 0, 0.243], ["Mg", "2a", 0.6677, 0, 1.0002], ["Mg", "2a", 0.8283, 0, 0.25], ["Zr", "2a", 0.1052, 0, 0.4917], ["Zr", "2a", 0.3316, 0, 0.9938], ["Zr", "2a", 0.3796, 0, 0.7422], ["Zr", "2a", 0.4417, 0, 0.5055], ["Zr", "2a", 0.4979, 0, 0.2532], ["Zr", "2a", 0.721, 0, 0.749], ["Zr", "2a", 0.7688, 0, 0.5008]], "relaxed_in": "r²SCAN", "starting_structure": "a calculated one from the Alexandria database"}, "ground_state": {"method": "r²SCAN", "program": "dft", "energy_above_hull_meV_per_atom": 60, "magnetic_order": "none"}, "notes_on_the_results": {"notes": ["The plasma frequency is 1.65 eV along b, 1.64 at 4° from [101] and 1.37 at 20° from [10−1], with a root mean square of 1.56. On their own k-mesh, these sums have 0.65 states per eV and atom at the Fermi level.", "The resistivity times λ is 36.6 × 10⁻¹⁶ Ω m² along b, 37.1 at 18° from the normal to the bc plane and 49.2 at 18° from c, with a harmonic mean of 40.2."]}, "run_times": {"this_property": ["r²SCAN single point with band energies, 11 runs (12 atoms, 180 k-points): from 18 s (bands at 88 k-points) to 1.8 min (bands at 1,527 k-points) on 16 vCPUs (AMD EPYC), summing to 9.8 min.", "BoltzTraP2, band interpolation and Boltzmann transport, 4 runs (12 atoms, 8 bands): from 4 s (88 irreducible k-points) to 12 s (1,527 irreducible k-points) on 4 vCPUs (AMD EPYC), summing to 24 s.", "BoltzTraP2, band interpolation and Boltzmann transport (12 atoms, 8 bands, 4,591 irreducible k-points): 57 s on 32 vCPUs (AMD EPYC).", "Together these used 3.1 vCPU-hours."]}}